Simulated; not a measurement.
{"formula": "C9H8S3", "space_group": "P2_12_12_1", "property": "relaxed structure and formation energy", "method": {"name": "r²SCAN+rVV10", "program": "dft", "known_error": "On molecular and organic crystals with hydrogen in our tests, none with a Hubbard U, it put 14 formation energies 0.1 eV per atom below their measured enthalpies, and made volumes 5% too small, on average. Its competing phases and elements may have used any of our builds. Put on one zero, their energies agreed within 0.13 meV per atom in nine of ten, but about one magnetic run in fifty ended in another state."}, "notes": ["The hull is built from a list of measured and predicted phases of these elements, in the same method. Most of those were relaxed by a learned potential and then loosely by DFT, which in a few left the potential's cell as it was.", "The formation energy leaves out zero-point energy, which matters with so much hydrogen.", "The cohesive energy is relative to free atoms, and not to free molecules.", "An organic compound can lie far above the hull and still keep, since its bonds change only over high barriers.", "The groups are judged by their atoms' distances, and leave out bonds to metals.", "A label such as C1 counts that element's sites, in the structure's order.", "The formation energy is relative to graphite, H₂ molecules and orthorhombic S₈.", "Our list of phases has no other structure of this formula, so none was compared.", "In a crystal of molecules, the gap in r²SCAN+rVV10 was typically 35 to 45% narrower than by G₀W₀ in our tests."], "values": {"formation_energy_eV_per_atom": 0.02, "energy_above_hull_meV_per_atom": 149, "cohesive_energy_eV_per_atom": 4.85, "band_gap_eV": 2.54, "gap_is_direct": false, "least_direct_gap_eV": 2.58, "density_g_per_cm3": 1.57, "volume_Å3_per_atom": 11.21, "magnetic_order": "none", "covalent_groups_of_non_metals_per_formula_unit": {"C9H8S3": 1}, "dimensions_of_bonding": 0, "is_polar": false, "nearest_neighbours_Å": {"C–H": 1.08, "C–C": 1.39, "C–S": 1.65}, "neighbours": {"C1, C3, C5, C8 and C9": "1 H at 1.08 to 1.09 Å and 2 C at 1.39 to 1.40 Å (C–C–C 120°)", "C2": "3 S (1 at 1.65 and 2 at 1.73 Å)", "C4": "2 H at 1.09 Å (109° apart), 1 C at 1.53 Å and 1 S at 1.81 Å (C–C–S 110°)", "C6": "3 C (1 at 1.39, 1 at 1.40 and 1 at 1.51 Å)", "C7": "1 H at 1.09 Å, 2 C at 1.51 and 1.53 Å (C–C–C 111°) and 1 S at 1.84 Å", "H1, H2, H3, H4, H5, H6, H7 and H8": "1 C at 1.08 to 1.09 Å", "S1 and S3": "2 C at 1.73 to 1.84 Å (97 to 98° apart)", "S2": "1 C at 1.65 Å"}, "lowest_mixture_of_other_formulas": [{"formula": "CH4", "space_group": "I-43m", "share_of_atoms": 0.5, "formation_energy_eV_per_atom": -0.258, "structure_is_from": "the Materials Project"}, {"formula": "C", "share_of_atoms": 0.35}, {"formula": "S", "share_of_atoms": 0.15}], "energy_above_that_mixture_meV_per_atom": 149}, "structure": {"cell": {"a": 5.519, "b": 10.077, "c": 16.128}, "sites": [["C", "4a", 0.0674, 0.112, 0.4314], ["C", "4a", 0.0761, 0.8138, 0.6337], ["C", "4a", 0.0798, 0.25, 0.4283], ["C", "4a", 0.0798, 0.3439, 0.1935], ["C", "4a", 0.1038, 0.8217, 0.1099], ["C", "4a", 0.1267, 0.5452, 0.1048], ["C", "4a", 0.1299, 0.3958, 0.106], ["C", "4a", 0.1907, 0.382, 0.6438], ["C", "4a", 0.2012, 0.2446, 0.6458], ["H", "4a", -0.0032, 0.3562, 0.0624], ["H", "4a", 0.0385, 0.4327, 0.6722], ["H", "4a", 0.1147, 0.8437, 0.2945], ["H", "4a", 0.0561, 0.1886, 0.6746], ["H", "4a", 0.0969, 0.9294, 0.1114], ["H", "4a", 0.1697, 0.405, 0.2403], ["H", "4a", 0.2093, 0.0562, 0.4621], ["H", "4a", 0.2318, 0.3007, 0.4566], ["S", "4a", 0.0758, 0.6714, 0.5734], ["S", "4a", 0.1295, 0.4313, 0.8773], ["S", "4a", 0.1891, 0.1753, 0.2042]], "relaxed_in": "r²SCAN+rVV10", "before_relaxation": {"source": "a measured one from the Crystallography Open Database", "space_group": "P2_12_12_1", "cell": {"a": 5.662, "b": 10.077, "c": 16.324}, "sites": [["C", "4a", 0.0594, 0.1088, 0.4306], ["C", "4a", 0.0702, 0.8129, 0.6344], ["C", "4a", 0.0741, 0.246, 0.4276], ["C", "4a", 0.0885, 0.3424, 0.1928], ["C", "4a", 0.0999, 0.8197, 0.1096], ["C", "4a", 0.1314, 0.5456, 0.1056], ["C", "4a", 0.1409, 0.3937, 0.1074], ["C", "4a", 0.1904, 0.3815, 0.6432], ["C", "4a", 0.2079, 0.2424, 0.6449], ["H", "4a", 0.0191, 0.3582, 0.0688], ["H", "4a", 0.0589, 0.425, 0.6674], ["H", "4a", 0.0838, 0.8443, 0.2972], ["H", "4a", 0.0877, 0.1912, 0.6703], ["H", "4a", 0.0878, 0.9137, 0.111], ["H", "4a", 0.1661, 0.3999, 0.234], ["H", "4a", 0.179, 0.0586, 0.4571], ["H", "4a", 0.2058, 0.2896, 0.4516], ["S", "4a", 0.0699, 0.6685, 0.5765], ["S", "4a", 0.1323, 0.4281, 0.8768], ["S", "4a", 0.1977, 0.1732, 0.2023]]}}, "measured": ["Measured at 150 K: a = 5.662 Å, b = 10.077 Å and c = 16.324 Å (Journal of Organic Chemistry, 2010; COD 4025680). The relaxed volume is 3.7% smaller. In the measured cell, the relaxed fractional coordinates put every atom but H within 0.07 Å of its measured place, and every H within 0.21 Å. A measured place of H is often rough, above all where it was found with X-rays, which hardly see H and put it too near the atom that it is bonded to."], "notes_on_the_results": {"notes": ["DFT reaches this structure both by itself and after a learned potential has taken the relaxation's first steps. No distortion of lower symmetry was looked for, except any that an order of spins or orbitals brings, so the crystal may be unstable against one.", "The strongest bonds, judged by their lengths, form separate C₉H₈S₃ groups, and the shortest contact between those is H–H at 2.64 Å. Between atoms other than H it is C–C at 3.34 Å.", "No moments survive from a start with parallel spins.", "The band gap is indirect, from a point near k = (0.2, 0, 0) to the zone-boundary point k = (0.5, 0, 0.5). The least direct gap lies at the zone-boundary point k = (0.5, 0, 0). Here k is in the reciprocal axes of the conventional cell."]}, "run_times": {"relaxation_and_ground_state": ["The learned potential PET-MAD, first guess at the structure, which DFT may not use (80 atoms): 57 s on 4 vCPUs (AMD EPYC).", "r²SCAN+rVV10 single point, 2 runs (80 atoms, 12 k-points, spin-polarised): 17 to 22 s each on 16 vCPUs.", "r²SCAN+rVV10 relaxation, 5 runs (80 atoms): from 19 s (12 k-points, 2 steps) to 44 s (12 k-points, 12 steps) on 16 vCPUs, summing to 2.4 min.", "r²SCAN+rVV10 single point with band energies, 4 runs (80 atoms, 12 k-points): from 9 s (bands at 5 k-points) to 39 s (bands at 40 k-points) on 16 vCPUs, summing to 1.8 min.", "Together these used 82 vCPU-minutes."]}}